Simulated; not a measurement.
{"formula": "CaCu2Sn2", "space_group": "C2/m", "property": "shifts of the vibrations at Γ with pressure", "method": {"name": "harmonic modes at Γ, from force constants by perturbation theory in r²SCAN, in cells with 2% less and more volume, with the shape and atoms relaxed", "program": "The DFT code, with our own scripts for the modes and their slopes", "known_error": "In our only test on a metal, Sb, the slope was nearly twice the measured one, while in 14 insulators without moments, half of 62 measured slopes, all under 10 cm⁻¹ per GPa, were met within 0.4."}, "notes": ["A Grüneisen parameter is −d ln ν/d ln V, and a slope is that times the frequency over the bulk modulus, both at zero pressure and 0 K.", "In our tests, two codes' Grüneisen parameters differed by up to 0.15 for lines above 170 cm⁻¹, and mostly by up to 0.4 for those from 90 to 150, and none under 90 was compared. For a line near 90 cm⁻¹ that pressure softens fast, they were −5.9 and −4.4.", "In our tests on 20 non-magnetic metals in r²SCAN, 1.5 times the k-points along each axis changed the highest line's Grüneisen parameter by 3% or less in 18, and by 10 and 14% in the other two.", "The cell's angles change too, so the axes' changes needn't add up to the volume's.", "The k-points can move a metal's low modes far: in our tests a denser mesh raised one by half in one metal, and made a large imaginary one real in another.", "The values leave out spin–orbit coupling."], "caution": "Some of these results are doubtful; see the notes after them.", "structure": {"cell": {"a": 10.97, "b": 4.2, "c": 4.806, "beta": 107.44}, "sites": [["Ca", "2a", 0, 0, 0], ["Cu", "4i", 0.2613, 0, 0.8656], ["Sn", "4i", 0.3571, 0, 0.4301]], "relaxed_in": "r²SCAN", "starting_structure": "a calculated one from the Materials Project"}, "values": {"highest_mode_slope_cm-1_per_GPa": 4.8, "highest_mode_gruneisen_parameter": 1.52, "least_gruneisen_parameter_of_modes_from_50_cm-1": 1.3, "modes": [{"frequency_cm-1": 98, "symmetry": "Bg", "allowed_in": "Raman", "gruneisen_parameter": 1.3, "slope_cm-1_per_GPa": 1.8, "kinetic_energy_and_motion": "Sn 88%"}, {"frequency_cm-1": 104, "symmetry": "Ag", "allowed_in": "Raman", "gruneisen_parameter": 1.3, "slope_cm-1_per_GPa": 2.0, "kinetic_energy_and_motion": "Sn 67%, Cu 33%"}, {"frequency_cm-1": 114, "symmetry": "Ag", "allowed_in": "Raman", "gruneisen_parameter": 1.9, "slope_cm-1_per_GPa": 3.2, "kinetic_energy_and_motion": "Cu 80%, Sn 20%"}, {"frequency_cm-1": 116, "symmetry": "Bu", "allowed_in": "infrared", "gruneisen_parameter": 1.6, "slope_cm-1_per_GPa": 2.6, "kinetic_energy_and_motion": "Sn 39%, Cu 37%, Ca 25%"}, {"frequency_cm-1": 126, "symmetry": "Au", "allowed_in": "infrared", "gruneisen_parameter": 2.6, "slope_cm-1_per_GPa": 4.8, "kinetic_energy_and_motion": "Ca 89%"}, {"frequency_cm-1": 127, "symmetry": "Bu", "allowed_in": "infrared", "gruneisen_parameter": 2.4, "slope_cm-1_per_GPa": 4.4, "kinetic_energy_and_motion": "Ca 85%"}, {"frequency_cm-1": 148, "symmetry": "Ag", "allowed_in": "Raman", "gruneisen_parameter": 2.1, "slope_cm-1_per_GPa": 4.5, "kinetic_energy_and_motion": "Sn 91%"}, {"frequency_cm-1": 153, "symmetry": "Au", "allowed_in": "infrared", "gruneisen_parameter": 1.6, "slope_cm-1_per_GPa": 3.5, "kinetic_energy_and_motion": "Cu 61%, Sn 38%"}, {"frequency_cm-1": 158, "symmetry": "Bu", "allowed_in": "infrared", "gruneisen_parameter": 2.2, "slope_cm-1_per_GPa": 5.2, "kinetic_energy_and_motion": "Ca 68%, Cu 32%"}, {"frequency_cm-1": 210, "symmetry": "Bg", "allowed_in": "Raman", "gruneisen_parameter": 1.87, "slope_cm-1_per_GPa": 5.7, "kinetic_energy_and_motion": "Cu 88%"}, {"frequency_cm-1": 217, "symmetry": "Ag", "allowed_in": "Raman", "gruneisen_parameter": 1.69, "slope_cm-1_per_GPa": 5.4, "kinetic_energy_and_motion": "Cu 79%, Sn 21%"}, {"frequency_cm-1": 217, "symmetry": "Bu", "allowed_in": "infrared", "gruneisen_parameter": 1.52, "slope_cm-1_per_GPa": 4.8, "kinetic_energy_and_motion": "Cu 58%, Sn 39%"}], "bulk_modulus_GPa": 69, "percent_change_of_axes_for_1_percent_of_volume": {"a": 0.36, "b": 0.38, "c": 0.24}}, "ground_state": {"method": "r²SCAN", "program": "dft", "energy_above_hull_meV_per_atom": 0, "magnetic_order": "none"}, "notes_on_the_results": {"notes": ["If it's really a metal, free electrons largely hide the infrared lines.", "A separate calculation of its harmonic spectrum, by frozen waves, found no imaginary mode at its own wavevectors.", "The remaining notes are on the crystal's structure and ground state.", "Learned potentials relaxed some other structures of this formula and put them higher, and DFT didn't calculate them, so one may still be lower."]}, "run_times": {"this_property": ["r²SCAN relaxation in a fixed cell, 9 runs (5 atoms, 864 k-points): from 8 s (1 step) to 17 s (4 steps) on 16 vCPUs (AMD EPYC), summing to 1.8 min.", "r²SCAN DFPT Γ-point phonons with their ground state, 3 runs (5 atoms, 864 k-points): 7.1 to 8.6 min each on 16 vCPUs (AMD EPYC), summing to 23 min.", "Together these used 6.7 vCPU-hours."]}}